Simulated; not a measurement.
{"formula": "Na4Yb2SiP4", "space_group": "Cc", "property": "relaxed structure and formation energy", "method": {"name": "r²SCAN", "program": "dft", "known_error": "On compounds other than oxides and halides in our tests, it missed measured formation enthalpies by 0.06 eV per atom and volumes by 1.6% on average. Its competing phases and elements may have used any of our builds. Put on one zero, their energies agreed within 0.13 meV per atom in nine of ten, but about one magnetic run in fifty ended in another state."}, "notes": ["A learned potential took the relaxation's first steps, and DFT finished it. No distortion of lower symmetry was looked for, except any that an order of spins or orbitals brings, so the crystal may be unstable against one.", "The hull is built from a list of measured and predicted phases of these elements, in the same method. Most of those were relaxed by a learned potential and then loosely by DFT, which in a few left the potential's cell as it was.", "The states at the Fermi level are averaged over about 0.1 eV.", "A label such as Na1 counts that element's sites, in the structure's order.", "Our list of phases has no other structure of this formula, so none was compared.", "r²SCAN binds trivalent Yb too weakly, by about 0.6 eV for each Yb atom beyond its usual error, and divalent YbCl₂ by 0.4, in our tests against measurement."], "structure": {"cell": {"a": 9.115, "b": 15.656, "c": 6.853, "beta": 92.83}, "sites": [["Na", "4a", 0, 0.0711, 0], ["Na", "4a", 0.086, 0.2345, 0.7168], ["Na", "4a", 0.0927, 0.4262, 0.5591], ["Na", "4a", 0.3002, 0.3572, 0.0308], ["Yb", "4a", 0.0045, 0.2631, 0.2189], ["Yb", "4a", 0.2912, 0.0234, 0.7111], ["Si", "4a", 0.2984, 0.1657, 0.329], ["P", "4a", 0.0894, 0.0959, 0.4139], ["P", "4a", 0.2908, 0.3017, 0.4328], ["P", "4a", 0.3023, 0.16, 0.9934], ["P", "4a", 0.4979, 0.0941, 0.4584]], "relaxed_in": "r²SCAN", "before_relaxation": {"source": "a guess, made by putting other elements into another crystal's structure, and relaxing or resizing it with learned potentials", "space_group": "Cc", "cell": {"a": 9.079, "b": 15.607, "c": 6.871, "beta": 92.35}, "sites": [["Na", "4a", 0, 0.0715, 0], ["Na", "4a", 0.0888, 0.2327, 0.7127], ["Na", "4a", 0.0965, 0.4262, 0.562], ["Na", "4a", 0.3007, 0.3586, 0.0295], ["Yb", "4a", 0.0036, 0.2644, 0.2144], ["Yb", "4a", 0.2929, 0.0235, 0.7061], ["Si", "4a", 0.2991, 0.1658, 0.3265], ["P", "4a", 0.0907, 0.0963, 0.4095], ["P", "4a", 0.2916, 0.3022, 0.4271], ["P", "4a", 0.3028, 0.1593, 0.9904], ["P", "4a", 0.4985, 0.094, 0.4515]]}}, "values": {"formation_energy_eV_per_atom": -0.839, "energy_above_hull_meV_per_atom": 15, "cohesive_energy_eV_per_atom": 3.25, "band_gap_eV": 0.0, "states_at_fermi_level_per_eV_per_atom": 0.31, "unenhanced_sommerfeld_coefficient_mJ_per_K2_per_mol_of_atoms": 0.73, "density_g_per_cm3": 4.01, "volume_Å3_per_atom": 22.2, "magnetic_order": "none", "formation_energy_with_spin_orbit_eV_per_atom": -0.833, "band_gap_with_spin_orbit_eV": 0.0, "states_at_fermi_level_with_spin_orbit_per_eV_per_atom": null, "dimensions_of_bonding": 3, "is_polar": true, "nearest_neighbours_Å": {"Si–P": 2.25, "Na–P": 2.78, "Yb–P": 2.85}, "neighbours": {"Na1": "4 P at 2.78 to 3.09 Å, 3 Yb (1 at 3.31, 1 at 3.36 and 1 at 3.47 Å) and 1 Na at 3.33 Å", "Na2": "6 P at 2.91 to 3.37 Å, 2 Si at 3.18 and 3.53 Å, 4 Na (2 at 3.19, 1 at 3.33 and 1 at 3.42 Å) and 2 Yb at 3.49 and 3.58 Å [NaP₆ octahedron, uneven bonds, angles 68 to 103°]", "Na3": "4 P at 2.82 to 2.99 Å, 1 Na at 3.19 Å, 3 Yb (1 at 3.35, 1 at 3.52 and 1 at 3.64 Å) and 1 Si at 3.63 Å", "Na4": "4 P (1 at 2.88, 2 at 2.89 and 1 at 3.10 Å), 2 Na at 3.19 and 3.42 Å and 2 Yb at 3.38 and 3.46 Å", "Yb1": "5 P at 2.86 to 3.02 Å, 2 Si at 3.14 and 3.38 Å and 6 Na at 3.36 to 3.58 Å [1 more P at 3.58 Å]", "Yb2": "6 P at 2.85 to 3.24 Å, 1 Si at 3.07 Å, 4 Na at 3.31 to 3.64 Å and 2 Yb at 3.50 Å [YbP₆ octahedron, uneven bonds, angles 72 to 101°; 1 more Si at 3.44 Å]", "Si": "4 P (1 at 2.25, 1 at 2.28 and 2 at 2.30 Å) and 2 Yb at 3.07 and 3.14 Å [SiP₄ tetrahedron]", "P1 and P4": "1 Si at 2.28 to 2.30 Å, 4 Na at 2.81 to 3.27 Å and 3 Yb at 2.85 to 3.08 Å", "P2": "1 Si at 2.25 Å, 5 Na at 2.78 to 3.19 Å and 2 Yb at 2.88 and 2.99 Å", "P3": "1 Si at 2.30 Å, 3 Yb (1 at 2.88, 1 at 2.95 and 1 at 3.24 Å) and 5 Na at 2.91 to 3.37 Å"}, "lowest_mixture_of_other_formulas": [{"formula": "Na5SiP3", "space_group": "P2_1/c", "share_of_atoms": 0.654, "formation_energy_eV_per_atom": -0.548, "structure_is_from": "the Materials Project"}, {"formula": "Yb4P3", "space_group": "I-43d", "share_of_atoms": 0.291, "formation_energy_eV_per_atom": -1.527, "structure_is_by_analogy": true}, {"formula": "Yb3Si2P4", "space_group": "P2_1/c", "share_of_atoms": 0.047, "formation_energy_eV_per_atom": -1.09, "structure_is_by_analogy": true}, {"formula": "Si", "share_of_atoms": 0.008}], "energy_above_that_mixture_meV_per_atom": 15}, "notes_on_the_results": {"notes": ["The values with spin–orbit coupling rest on a further run, with no atom moved. All the others leave it out. The states vary steeply with energy near the Fermi level, so their average can be far from the density at that level itself.", "Through its 4 to 6 P, each Na shares faces with 0 to 2 Na, 0 to 1 Yb and 0 to 1 Si, edges with 0 to 2 Na, 2 to 4 Yb and 1 Si, and corners with 9 to 12 Na (Na–P–Na 82 to 151°), 4 to 7 Yb and 1 to 2 Si. Through its 5 P, Yb1 shares a face with 1 Na, edges with 6 Na, 1 Yb and 2 Si, and corners with 8 Na, 6 Yb (Yb–P–Yb 119 to 144°) and 1 Si. Through its 6 P, Yb2 shares faces with 2 Na, 2 Yb and 1 Si, edges with 4 Na, 1 Yb and 1 Si, and corners with 12 Na, 4 Yb (Yb–P–Yb 119 to 143°) and 1 Si. Through its 4 P, Si shares faces with 1 Na and 1 Yb, edges with 4 Na and 3 Yb, and corners with 7 Na and 2 Yb.", "The formation energy is relative to bcc Na, fcc Yb, diamond Si and black P (measured enthalpies usually start from red P or else from white P, which lies higher).", "The relaxed crystal is itself among the listed phases, one built by analogy with a form of Na₄Ca₂SiP₄.", "No moments survive from a start with parallel spins.", "Any gap is under 0.05 eV, as the valence and conduction bands touch or nearly do. They are at most 0.02 eV apart. r²SCAN puts ytterbium's filled 4f states too high, which often closes a gap."]}, "run_times": {"relaxation_and_ground_state": ["The learned potential PET-MAD, first guess at the structure, which DFT may not use (22 atoms): 10 s on 4 vCPUs (AMD EPYC).", "r²SCAN single point, 4 runs (22 atoms): from 19 s (24 k-points, spin-polarised) to 65 s (80 k-points, spin-polarised, light settings) on 16 vCPUs (Intel Xeon), summing to 2.6 min.", "r²SCAN relaxation (22 atoms, 80 k-points, 6 steps): 54 s on 16 vCPUs (Intel Xeon).", "r²SCAN single point with band energies (22 atoms, 90 k-points, bands at 147 k-points): 95 s on 16 vCPUs (Intel Xeon).", "r²SCAN single point with density of states (22 atoms, 45 k-points, 360-point k-mesh for the density of states): 62 s on 16 vCPUs (Intel Xeon).", "r²SCAN+SOC single point with density of states (22 atoms, 45 k-points, 360-point k-mesh for the density of states): 15 min on 16 vCPUs (Intel Xeon).", "Together these used 5.6 vCPU-hours."]}}